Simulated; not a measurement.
{"formula": "MgAl2Se4", "space_group": "R-3m", "property": "point defect", "of": {"defect": "interstitial H"}, "method": {"name": "DD-RSH-CAM supercell at one k-point, with the atoms held where r²SCAN+rVV10 left them after a search in PBEsol, and corrected for its size", "program": "VASP 6.6.1, with our DFT code for the band gap and the permittivities, and pydefect 0.10.1 for the correction", "known_error": "Hydrogen's levels were 0.13 eV from measured ones on average in eight semiconductors."}, "notes": ["Charges from +1 to −1 were calculated, in a supercell of 49 atoms whose images lie 10.3 Å apart. There, at one mean-value k-point, away from Γ, VASP relaxed twelve defect structures with PBEsol, and then, with r²SCAN+rVV10, the best at each charge that the defect held. A relaxation stops, often at its first step in the second functional, once it is predicted to gain under 4 meV more in the first or 8 meV in the second, and that gain is counted. One that runs out of steps may have up to 50 meV left. The size correction (after Kumagai and Oba) uses a static permittivity of 6.4 to 9.0 by axis.", "Only its likeliest places were calculated, so a lower one may have been missed. Only the nearest neighbours are listed, so longer bonds may be left out.", "The remaining notes are on the crystal's structure and ground state.", "The gap in r²SCAN+rVV10 is typically 20 to 30% too narrow, by our tests."], "caution": "The crystal's structure or ground state is in some doubt; see the notes after the results.", "structure": {"cell": {"a": 3.875, "c": 38.693}, "sites": [["Mg", "3a", 0, 0, 0], ["Al", "6c", 0, 0, 0.2372], ["Se", "6c", 0, 0, 0.1234], ["Se", "6c", 0, 0, 0.2962]], "relaxed_in": "r²SCAN+rVV10", "starting_structure": "a calculated one from the Materials Project"}, "values": {"host_band_gap_eV": 2.69, "stable_charges": [1, -1], "transition_levels": [{"charges": "+1/-1", "above_valence_band_eV": 1.41, "below_conduction_band_eV": 1.27}]}, "ground_state": {"method": "r²SCAN+rVV10", "program": "our DFT code", "energy_above_hull_meV_per_atom": 23, "magnetic_order": "none"}, "notes_on_the_results": {"notes": ["VASP then ran DD-RSH-CAM on three of the defect's structures and on the perfect cell, with the atoms held. Those are the states that were stable in r²SCAN or might become so, and the hybrid hasn't tested any other charge. The valence-band top is the perfect cell's highest level, moved by r²SCAN's step from its k-point to the true top, and the gap of 2.7 eV is DD-RSH-CAM's by our DFT code. DD-RSH-CAM's share of exact exchange falls from 100% at short range to 19% at long range, which is the inverse of the crystal's electronic permittivity, and is half way between at 0.4 Å.", "As the Fermi level rises through the gap, the defect's charge goes from +1 to −1. (+1/−1) lies 1.41 eV above the valence-band top and 1.27 eV below the conduction-band bottom. It takes more than one electron at once (negative U), and there the charge 0 lies 0.94 eV higher.", "Counting from the valence-band top, the study from r²SCAN+rVV10's energies, in HSE06's gap of 2.1 eV, has (+1/−1) at 0.92 eV. That puts (+1/−1) 1.16 eV below HSE06's conduction-band bottom.", "At a charge of +1, it has 1 Se at 1.55 Å. At a charge of −1, it has 3 Al at 1.88 to 1.93 Å.", "The remaining notes are on the crystal's structure and ground state.", "The crystal lies 23 meV per atom above another structure of this formula, one built by analogy with a form of ZnAl₂Se₄, in space group I-4."]}, "run_times": {"this_property": ["Our DFT code, r²SCAN DFPT permittivity and Born charges with their ground state (7 atoms, 98 k-points, 392-point k-mesh for the density and further k-points of its own for the field's response): 73 s on 4 vCPUs (AMD EPYC).", "Our DFT code, RPA@r²SCAN dielectric matrix at one q-point with its ground state (7 atoms, 4 k-points, 700 empty bands, 150 eV screening cutoff): 11 s on 16 vCPUs (AMD EPYC).", "Our DFT code, DD-RSH-CAM single point (7 atoms, 64 k-points): 18 s on 16 vCPUs (AMD EPYC).", "Our DFT code, DD-RSH-CAM's screened stand-in single point with band energies (7 atoms, 64 k-points, bands at 2 k-points): 37 s on 16 vCPUs (AMD EPYC).", "Our DFT code, r²SCAN single point, 2 runs (7 atoms): 10 s (256 k-points) and 11 s (64 k-points) on 4 vCPUs.", "Our DFT code, r²SCAN single point with band energies, 3 runs (7 atoms): from 6 s (128 k-points, bands at 4 k-points) to 9 s (64 k-points, bands at 59 k-points) on 4 vCPUs, summing to 23 s.", "Our DFT code, HSE06 single point with band energies (7 atoms, 64 k-points, bands at 2 k-points): 21 s on 16 vCPUs (AMD EPYC).", "Our DFT code, r²SCAN DFPT Γ-point phonons, permittivity and Born charges with their ground state (7 atoms, 98 k-points, 392-point k-mesh for the density and further k-points of its own for the field's response): 3.4 min on 4 vCPUs (Intel Xeon Platinum 8259CL).", "pydefect, finite-size charge corrections, 20 runs: 2 to 3 s each on 4 vCPUs, summing to 42 s.", "Its runs, timed or not, include those on the perfect crystal, and the semilocal search for the defect's structures."]}}